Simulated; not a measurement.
{"formula": "Cs3PdH5", "space_group": "P4/mbm", "property": "relaxed structure and formation energy", "method": {"name": "r²SCAN", "program": "dft", "known_error": "On compounds other than oxides and halides in our tests, it missed measured formation enthalpies by 0.06 eV per atom and volumes by 1.6% on average. Its competing phases and elements may have used one too. Put on one zero, their energies agreed within 0.13 meV per atom in nine of ten, but about one magnetic run in fifty ended in another state."}, "notes": ["A learned potential took the relaxation's first steps, and DFT finished it. No distortion of lower symmetry was looked for, except any that an order of spins or orbitals brings, so the crystal may be unstable against one.", "The hull is built from a list of measured and predicted phases of these elements, in the same method. Most of those were relaxed by a learned potential and then loosely by DFT, which in a few left the potential's cell as it was.", "In our tests the cohesive energies of 22 transition metals missed by 0.4 eV per atom on average, and a compound carries its elements' errors in proportion.", "The formation energy leaves out zero-point energy, which matters with so much hydrogen.", "A label such as Cs1 counts that element's sites, in the structure's order.", "The formation energy is relative to bcc Cs, fcc Pd (ferromagnetic in r²SCAN, unlike the real metal; the moments lower it by about 10 meV per atom) and H₂ molecules.", "Our list of phases has no other structure of this formula, so none was compared.", "The gap in r²SCAN is typically 20 to 30% too narrow, by our tests."], "structure": {"cell": {"a": 8.14, "c": 6.316}, "sites": [["Cs", "2a", 0, 0, 0], ["Cs", "4h", 0.1838, 0.6838, 0.5], ["Pd", "2d", 0, 0.5, 0], ["H", "2b", 0, 0, 0.5], ["H", "8k", 0.3974, 0.8974, 0.1823]], "relaxed_in": "r²SCAN", "before_relaxation": {"source": "a calculated one from the Materials Project", "space_group": "P4/mbm", "cell": {"a": 8.181, "c": 6.295}, "sites": [["Cs", "2a", 0, 0, 0], ["Cs", "4h", 0.1846, 0.6846, 0.5], ["Pd", "2d", 0, 0.5, 0], ["H", "2b", 0, 0, 0.5], ["H", "8k", 0.3982, 0.8982, 0.1839]]}}, "values": {"formation_energy_eV_per_atom": -0.334, "energy_above_hull_meV_per_atom": 0, "cohesive_energy_eV_per_atom": 2.31, "band_gap_eV": 2.55, "gap_is_direct": false, "least_direct_gap_eV": 2.71, "density_g_per_cm3": 4.05, "volume_Å3_per_atom": 23.25, "magnetic_order": "none", "dimensions_of_bonding": 3, "is_polar": false, "nearest_neighbours_Å": {"Pd–H": 1.65, "Cs–H": 2.98}, "neighbours": {"Cs1": "10 H (2 at 3.16 and 8 at 3.53 Å)", "Cs2": "8 H (2 at 2.98, 4 at 3.15 and 2 at 3.17 Å)", "Pd": "4 H at 1.65 Å [PdH₄ square]", "H1": "6 Cs (4 at 2.98 and 2 at 3.16 Å)", "H2": "1 Pd at 1.65 Å and 5 Cs (2 at 3.15, 1 at 3.17 and 2 at 3.53 Å)"}, "shortest_distances_of_other_pairs_Å": {"Cs–Pd": 3.8}, "lowest_mixture_of_other_formulas": [{"formula": "Cs2PdH4", "space_group": "P4_2/mnm", "share_of_atoms": 0.778, "formation_energy_eV_per_atom": -0.352, "structure_is_from": "the Materials Project"}, {"formula": "CsH", "space_group": "Fm-3m", "share_of_atoms": 0.222, "formation_energy_eV_per_atom": -0.26, "structure_is_from": "the Materials Project"}], "energy_above_that_mixture_meV_per_atom": -2}, "notes_on_the_results": {"notes": ["The relaxed crystal is itself among the listed phases, one from the Materials Project, and the Materials Project or the COD lists a sample in its space group.", "No moments survive from a start with parallel spins.", "The band gap is indirect, from Z to M. The least direct gap lies at Z."]}, "run_times": {"relaxation_and_ground_state": ["r²SCAN single point, 2 runs (18 atoms): 12 s (24 k-points, spin-polarised) and 16 s (96 k-points) on 4 vCPUs (AMD EPYC).", "r²SCAN relaxation (18 atoms, 24 k-points, 4 steps): 14 s on 4 vCPUs (AMD EPYC).", "r²SCAN single point with band energies, 2 runs (18 atoms, 24 k-points): 7 s (bands at 32 k-points) and 10 s (bands at 59 k-points) on 16 vCPUs.", "Together these used 7.3 vCPU-minutes."]}}